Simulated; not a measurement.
{"formula": "TbTc2", "space_group": "P6_3/mmc", "property": "electric field gradients and quadrupole couplings", "method": {"name": "r²SCAN", "program": "our DFT code", "known_error": "In our tests on 74 crystals, 83 quadrupole couplings of various elements lay typically 10% from the measured ones, and within 25% four times in five, though small ones can be far off."}, "notes": ["The gradients are for atoms at rest. Vzz is the tensor's principal value of largest size. A coupling is the size of eQVzz/h, for the isotope's tabulated quadrupole moment Q (Stone, IAEA, INDC(NDS)-0833, 2021). A site's number counts its element's sites in the structure's order.", "In our tests on five metals of lanthanides with 4f in the core, each relaxed in both codes, our DFT code's and VASP's gradients at atoms other than the lanthanide and Pt differed by up to a quarter, and small ones and their asymmetries by more.", "Any hyperfine field from the 4f moments of Tb is left out.", "The remaining notes are on the crystal's structure and ground state.", "Tb is calculated as trivalent, with its 4f electrons held in the core, so their moment and levels are left out. Its PAW file is pslibrary's, regenerated with an added f projector that was set by agreement with VASP."], "values": {"sites": {"Tb": {"Vzz_1e21_V_per_m2": null}, "Tc1": {"Vzz_1e21_V_per_m2": -7.54, "asymmetry": 0.0, "Vzz_axis": "along c", "isotope": "99Tc", "quadrupole_coupling_size_MHz": 23.5, "highest_NQR_line_MHz": 3.92}, "Tc2": {"Vzz_1e21_V_per_m2": -3.49, "asymmetry": 0.42, "Vzz_axis": "at right angles to c", "isotope": "99Tc", "quadrupole_coupling_size_MHz": 10.9, "highest_NQR_line_MHz": 1.79}}}, "structure": {"cell": {"a": 5.362, "c": 8.831}, "sites": [["Tb", "4f", "1/3", "2/3", 0.0625], ["Tc", "2a", 0, 0, 0], ["Tc", "6h", 0.829, 0.658, 0.25]], "relaxed_in": "r²SCAN", "starting_structure": "a calculated one from the Materials Project"}, "ground_state": {"method": "r²SCAN", "program": "our DFT code", "energy_above_hull_meV_per_atom": 0, "magnetic_order_without_4f_moments": "none"}, "notes_on_the_results": {"notes": ["In 10²¹ V/m², Vzz comes out as +1.64 (asymmetry 0.00) at Tb. That isn't given as a value, since the 4f electrons are frozen as a round shell, which leaves out their own gradient.", "At Tc2, a coarser mesh of k-points changes the gradient by 6%.", "By Löwdin's projections, Tc1's d orbitals hold 6.12 electrons, and dxy + dx²−y² − (dxz + dyz)/2 − dz² is +0.17, with z along the axis of Vzz; Tc2's d orbitals hold 6.11 electrons, and dxy + dx²−y² − (dxz + dyz)/2 − dz² is +0.16, with z along the axis of Vzz. These counts move charge from anions to cations, so they compare only between sites with like neighbours, and to about 0.03 electron. A positive imbalance makes Vzz more positive, but uneven p orbitals, which aren't counted, often outweigh it."]}, "run_times": {"this_property": ["Our DFT code, r²SCAN single point with electric field gradients (12 atoms, 1,152 k-points): 12 s on 16 vCPUs (AMD EPYC).", "Our DFT code, r²SCAN single point with electric field gradients (12 atoms, 486 k-points): 19 s on 4 vCPUs (AMD EPYC).", "Our DFT code, r²SCAN single point (12 atoms, 486 k-points): 29 s on 4 vCPUs (AMD EPYC).", "Together these used 6.4 vCPU-minutes."]}}